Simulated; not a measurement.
{"formula": "KLaSi(CN2)4", "space_group": "P2_12_12", "property": "Bader charges", "method": {"name": "r²SCAN, with Bader's analysis of the density", "program": "our DFT code", "known_error": "In our tests on over 100 crystals, our DFT code's and VASP's mean charges of an element differed by 0.01 e in the median, and by about 0.3 e at most, in perchlorates, where our DFT code's match a calculation with all the electrons."}, "notes": ["Sites are numbered by element in the order of the structure's list, and are given only where an element's atoms differ by 0.05 e or more.", "A Bader charge is not an oxidation state: in a salt it's usually smaller, and in an alloy it also counts how the atoms share the space.", "Our own script averages the atoms' charges, and gives any maximum of the density on a bond between two like atoms of a non-metal or metalloid to those atoms.", "The remaining notes are on the crystal's structure and ground state.", "The gap in r²SCAN is typically 20 to 30% too narrow, by our tests."], "values": {"mean_charges_e": {"K": 0.89, "La": 2.25, "Si": 3.22, "C": 1.79, "N": -1.69}, "charges_of_unlike_sites_e": {"N1": -1.85, "N2": -1.84, "N3": -1.54, "N4": -1.53}, "mean_basin_volumes_Å3": {"K": 21.2, "La": 18.8, "Si": 3.2, "C": 7.1, "N": 19.4}}, "structure": {"cell": {"a": 7.581, "b": 9.511, "c": 6.901}, "sites": [["K", "2a", 0, 0, 0.0812], ["La", "2b", 0, 0.5, 0.7409], ["Si", "2b", 0, 0.5, 0.2473], ["C", "4c", 0.1709, 0.2707, 0.3643], ["C", "4c", 0.2141, 0.7, 0.1258], ["N", "4c", 0.0999, 0.3873, 0.4059], ["N", "4c", 0.1365, 0.5858, 0.0873], ["N", "4c", 0.2106, 0.3073, 0.8462], ["N", "4c", 0.2364, 0.1604, 0.3291]], "relaxed_in": "r²SCAN", "starting_structure": "a calculated one from the Materials Project"}, "ground_state": {"method": "r²SCAN", "program": "our DFT code", "energy_above_hull_meV_per_atom": 27, "magnetic_order": "none"}, "notes_on_the_results": {"notes": ["The basins leave out 9% of the cell, where the density is under 0.001 electrons per bohr³."]}, "run_times": {"this_property": ["Our DFT code, r²SCAN single point with Bader charges (30 atoms, 72 k-points): 24 s on 16 vCPUs (AMD EPYC)."]}}